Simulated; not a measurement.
{"formula": "C7H10FN3O3S", "space_group": "P-1", "property": "spin–orbit splittings at the band edges", "method": {"name": "r²SCAN with spin–orbit coupling", "program": "dft", "known_error": "In our tests on 11 semiconductors with no atom heavier than tellurium, r²SCAN's split-off energies were typically 5% under the measured ones (in Carrier and Wei, arXiv:cond-mat/0403409), while its gaps are usually too narrow, and its spin splittings have had only one test against measurement (Sakano et al., arXiv:1205.3005)."}, "notes": ["The bands, and so the gap, were made self-consistent with spin–orbit coupling, with no atom moved.", "The crystal has an inversion, which with time reversal keeps every level twofold, so no band's spins are split.", "Coordinates of k are in the reciprocal axes of the conventional cell.", "The remaining notes are on the crystal's structure and ground state.", "In a crystal of molecules, the gap in r²SCAN+rVV10 was typically 35 to 45% narrower than by G₀W₀ in our tests."], "values": {"r²SCAN_gap_without_the_coupling_eV": 4.06, "r²SCAN_gap_with_the_coupling_eV": 4.06, "valence_top_at": "near k = (0, 0.5, 0.33)", "conduction_bottom_at": "zone-boundary point k = (0, 0, 0.5)", "valence_spin_splitting_meV": 0, "valence_spin_splitting_coefficient_α_eV_Å": 0, "conduction_spin_splitting_meV": 0, "conduction_spin_splitting_coefficient_α_eV_Å": 0}, "structure": {"cell": {"a": 7.139, "b": 7.233, "c": 10.871, "alpha": 73.73, "beta": 84.01, "gamma": 63.11}, "sites": [["C", "2i", 0.0201, 0.2868, 0.381], ["C", "2i", 0.2237, 0.8423, 0.9356], ["C", "2i", 0.2668, 0.7263, 0.0636], ["C", "2i", 0.3861, 0.3021, 0.9565], ["C", "2i", 0.3788, 0.8852, 0.8637], ["C", "2i", 0.4228, 0.1866, 0.0836], ["C", "2i", 0.463, 0.653, 0.1186], ["H", "2i", 0.0346, 0.0022, 0.3724], ["H", "2i", 0.0522, 0.5564, 0.3706], ["H", "2i", 0.0713, 0.8992, 0.892], ["H", "2i", 0.1466, 0.6922, 0.1206], ["H", "2i", 0.2663, 0.459, 0.621], ["H", "2i", 0.2774, 0.0043, 0.3746], ["H", "2i", 0.2696, 0.703, 0.6102], ["H", "2i", 0.288, 0.3229, 0.3706], ["H", "2i", 0.3012, 0.1527, 0.1387], ["H", "2i", 0.4999, 0.4387, 0.7824], ["O", "2i", 0.1029, 0.137, 0.6786], ["O", "2i", 0.4229, 0.8452, 0.6326], ["O", "2i", 0.4377, 0.156, 0.6676], ["N", "2i", 0.1182, 0.0828, 0.3764], ["N", "2i", 0.1288, 0.3975, 0.3745], ["N", "2i", 0.1875, 0.6213, 0.6051], ["S", "2i", 0.331, 0.0178, 0.6984], ["F", "2i", 0.1949, 0.3739, 0.9036]], "relaxed_in": "r²SCAN+rVV10", "starting_structure": "a measured one from the Crystallography Open Database"}, "ground_state": {"method": "r²SCAN+rVV10", "program": "dft", "energy_above_hull_meV_per_atom": 178, "magnetic_order": "none"}, "notes_on_the_results": {"notes": ["Without the coupling, neither edge is a threefold level that lies clear of the other bands, so no split-off energy is given.", "The remaining notes are on the crystal's structure and ground state.", "Its volume ends 6% smaller than in the measured structure from which it began. The calculation leaves out thermal and zero-point expansion."]}, "run_times": {"this_property": ["r²SCAN single point, 2 runs (50 atoms): 9 s (24 k-points) and 43 s (90 k-points) on 16 vCPUs (Intel Xeon).", "r²SCAN single point with band energies, 2 runs (50 atoms, 24 k-points): 11 s (bands at 46 k-points) and 19 s (bands at 88 k-points) on 16 vCPUs.", "r²SCAN+SOC single point with band energies (50 atoms, 24 k-points, with a search for the band edges over many further k-points): 18 s on 16 vCPUs (AMD EPYC).", "Together these used 27 vCPU-minutes."]}}